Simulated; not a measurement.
{"title": "Sb in place of Si, by its depth in Br-covered Si(001)-2×1", "sort": "surface segregation", "process": "epitaxy on Si from the vapour, or its doping, pretreatment or contamination", "equation": "Sb (deep) + Si (shallow) → Sb (shallow) + Si (deep)", "surface": "Br-covered Si(001)-2×1: rows of dimers, eight to a cell. Each dangling bond bears Br.", "series": [{"series": "surface segregation, as the cover changes (dopant: Sb; crystal: Si; face: (001)-2×1)", "what_changes": "the cover", "here": "Br"}, {"series": "surface segregation, as the dopant changes (crystal: Si; face: (001)-2×1; cover: Br)", "what_changes": "the dopant", "here": "Sb"}], "method": {"slab": "The slab has 14 atomic layers, and was built at the bulk's r²SCAN+rVV10 lattice constants. Its lowest two layers are held, as is the underside's ending of H. The top's reconstruction and cover were chosen, and weren't tested against others. The dopant was relaxed from the lattice's sites. No other form, such as an interstitial, was searched for. For this record DFT relaxed all but the 64 held atoms of the slab's 272 (Si₂₂₃SbH₃₂Br₁₆), in a periodic cell of 15.37 by 15.37 Å at 90° (2.36 nm²) that is 32.5 Å high.", "dft": "Plane-wave PAW DFT in our DFT code, with a cutoff of 510 eV (around which the plane waves fade out), the single k-point (0.25, 0.25), Gaussian smearing of 0.02 eV and a dipole correction. Each gas is one molecule in a box, at the same cutoff. Structures were converged on r²SCAN+rVV10's own forces, to 0.03 eV/Å unless a doubt says otherwise, by our optimiser, in which a learned potential only chooses the next point. Each energy is then a single point with a search for lower electronic states, magnetic ones included. The values in HSE06-D3(BJ), rev-vdW-DF2, RPBE and ωB97M-V are such single points on r²SCAN+rVV10's structures, and not those methods' own minima or saddles. RPBE has no dispersion term, so can put a state that dispersion binds, as it does a large adsorbed molecule, far too high. The values on a finer k-mesh are single points on the same structures.", "search": "Each slab was relaxed by DFT from the built lattice, with no search for rebuilt forms, so a lower form may exist.", "warnings": "The optimiser's points go through the program's interface for dynamics, which can warn of a trajectory's energy whenever the search jumps to an unrelated structure. A real change of electronic state at a given structure shows against its single point, and is then listed as a doubt."}, "known_errors": ["This sort of step missed our check against measurements. Against 6 measured segregation enthalpies on Si(001) and Ge(001), r²SCAN+rVV10 was off by 0.29 eV on average (53% of their mean size), and too low in 4. On the same structures the error was 0.30 eV (53%) in HSE06-D3(BJ), 0.26 eV (47%) in rev-vdW-DF2, 0.28 eV (51%) in RPBE. Of 9 differences over 0.3 eV between those cases, r²SCAN+rVV10 had the right sign in 8, and was off by 0.39 eV (72%) on average. The references are all one laboratory's, from growth that may not have reached equilibrium, and no compound was checked.", "On our structures, mostly of non-metals, VASP's single points repeated 133 of r²SCAN+rVV10's barriers to 0.008 eV on average (1% of their mean size), and 159 reaction energies to 0.012 eV (1%). A finer k-mesh moved such values by under 0.01 eV on average (under 1%), and by 0.17 eV at most.", "Segregation energies can depend more on the k-mesh than that average, where the dopant gives a carrier. A dopant can also give its carrier to the surface's own states, and its energy then needn't have levelled off by the deep reference's layer.", "Energies are electronic ones, extrapolated to no smearing, with no zero-point, thermal or entropy terms and no spin–orbit coupling. They hold for this slab and coverage, and the slab's size wasn't varied for this case."], "values": [{"quantity": "segregation energy to the top atomic layer", "definition": "The neutral slab's energy with the Sb atom there, less that with it in the ninth atomic layer, so it's negative where the shallower site is favoured. There is one Sb atom to 236 Å² of the face, so neither state is the dilute bulk's. In a covered site the Sb atom starts bonded to that site's Br.", "eV": {"r²SCAN+rVV10": -0.03, "HSE06-D3(BJ)": 0.04, "rev-vdW-DF2": -0.09, "RPBE": -0.15, "r²SCAN+rVV10 on a finer k-mesh": 0.04}, "agreement": "The slab's 3 methods with dispersion disagree on the sign, and span 0.13 eV."}, {"quantity": "segregation energy to the second atomic layer", "definition": "As for the value before, at this site.", "eV": {"r²SCAN+rVV10": -0.07, "HSE06-D3(BJ)": -0.04, "rev-vdW-DF2": -0.07, "RPBE": -0.03, "r²SCAN+rVV10 on a finer k-mesh": -0.1}, "agreement": "The slab's 3 methods with dispersion agree on the sign, and span 0.03 eV."}, {"quantity": "segregation energy to the third atomic layer (between the dimer rows)", "definition": "As for the value before, at this site.", "eV": {"r²SCAN+rVV10": -0.04, "HSE06-D3(BJ)": -0.02, "rev-vdW-DF2": -0.04, "RPBE": -0.04, "r²SCAN+rVV10 on a finer k-mesh": -0.05}, "agreement": "The slab's 3 methods with dispersion agree on the sign, and span 0.02 eV. RPBE, without dispersion, has the same sign as r²SCAN+rVV10."}, {"quantity": "segregation energy to the third atomic layer (under a dimer row)", "definition": "As for the value before, at this site.", "eV": {"r²SCAN+rVV10": 0.07, "HSE06-D3(BJ)": 0.07, "rev-vdW-DF2": 0.04, "RPBE": 0.07, "r²SCAN+rVV10 on a finer k-mesh": 0.05}, "agreement": "The slab's 3 methods with dispersion agree on the sign, and span 0.03 eV. RPBE, without dispersion, has the same sign as r²SCAN+rVV10."}, {"quantity": "segregation energy to the fourth atomic layer (between the dimer rows)", "definition": "As for the value before, at this site.", "eV": {"r²SCAN+rVV10": -0.09, "HSE06-D3(BJ)": -0.08, "rev-vdW-DF2": -0.09, "RPBE": -0.09, "r²SCAN+rVV10 on a finer k-mesh": -0.1}, "agreement": "The slab's 3 methods with dispersion agree on the sign, and span 0.01 eV. RPBE, without dispersion, has the same sign as r²SCAN+rVV10."}, {"quantity": "segregation energy to the fourth atomic layer (under a dimer row)", "definition": "As for the value before, at this site.", "eV": {"r²SCAN+rVV10": 0.1, "HSE06-D3(BJ)": 0.1, "rev-vdW-DF2": 0.09, "RPBE": 0.09, "r²SCAN+rVV10 on a finer k-mesh": 0.09}, "agreement": "The slab's 3 methods with dispersion agree on the sign, and span 0.01 eV. RPBE, without dispersion, has the same sign as r²SCAN+rVV10."}, {"quantity": "segregation energy to the sixth atomic layer", "definition": "As for the value before, at this site.", "eV": {"r²SCAN+rVV10": 0.0, "HSE06-D3(BJ)": 0.0, "rev-vdW-DF2": 0.0, "RPBE": 0.0, "r²SCAN+rVV10 on a finer k-mesh": -0.02}, "agreement": "The slab's 3 methods with dispersion span 0.00 eV."}, {"quantity": "segregation energy to the top atomic layer, with that site's Br gone to the gas as ½ Br₂", "definition": "The energy of the slab with a bare Sb atom in its top layer and of half a Br₂ molecule, less that of the wholly covered slab with the Sb atom in the ninth atomic layer.", "eV": {"r²SCAN+rVV10": 0.03, "HSE06-D3(BJ)": 0.08, "rev-vdW-DF2": -0.09, "RPBE": -0.46, "r²SCAN+rVV10 on a finer k-mesh": 0.1}, "agreement": "The slab's 3 methods with dispersion disagree on the sign, and span 0.17 eV."}], "notes": ["HSE06-D3(BJ)'s values are less sure, since the program warned of the state “Sb in the second atomic layer”, the state “Sb in the third atomic layer (between the dimer rows)”, the state “Sb in the third atomic layer (under a dimer row)”, the state “Sb in the fourth atomic layer (between the dimer rows)”, the state “Sb in the fourth atomic layer (under a dimer row)”, the state “Sb in the sixth atomic layer” and the state “Sb in the ninth atomic layer” (gap may close).", "In HSE06-D3(BJ) the atoms' moments differ much from r²SCAN+rVV10's in the state “Sb in the sixth atomic layer”."], "states": {"about": "All of these are r²SCAN+rVV10's, unless a key names another method. An atom's number is its place in the cell, and a bonded neighbour is any atom within about 1.3 times the sum of the covalent radii, which at a saddle can be a mere contact. Bader's charges are left out where their basins were doubtful, and on a slab with covalent bonds between like atoms, where their signs can mislead. Löwdin's are on another scale, and are too positive by the electrons that their orbitals miss, as their mean shows. Atoms' moments are Hirshfeld's. A slab's gap and edges are those of the whole thin slab at its k-points, surface states and underside included, so they aren't the material's own. Those points omit Γ, so they can overstate even the slab's gap, and serve only to compare states. Where a molecule has no bound empty level, its LUMO is a state of its box. The dipole is the whole cell's, and is positive where its positive end is on top.", "each": [{"state": "Sb in the top atomic layer", "formula": "Si₂₂₃SbH₃₂Br₁₆", "forms_relaxed_by_dft": 1, "bonded_neighbours_Å": {"Sb11": "Si27 2.64, Si23 2.64, Si12 2.68, Br271 2.69"}, "loewdin_charges_e": {"Sb11": 0.41, "mean of all atoms": 0.04}, "moments_muB": {"cell": 1.0, "Br271": 0.33, "Sb11": 0.22}, "gap_eV": {"r²SCAN+rVV10": 0.56, "HSE06-D3(BJ)": 0.9}, "band_edges_from_the_vacuum_eV": {"r²SCAN+rVV10": {"highest_filled": -5.43, "lowest_empty": -4.87}, "HSE06-D3(BJ)": {"highest_filled": -5.63, "lowest_empty": -4.73}}, "dipole_e_Å": -1.07, "positions_Å": "Sb11 8.27 7.69 24.93; Si12 10.92 7.69 24.52; Si23 7.78 5.71 23.24; Si27 7.78 9.66 23.25; Br271 8.21 7.70 27.61"}, {"state": "Sb in the second atomic layer", "formula": "Si₂₂₃SbH₃₂Br₁₆", "forms_relaxed_by_dft": 1, "bonded_neighbours_Å": {"Sb23": "Si11 2.58, Si39 2.59, Si7 2.59, Si38 2.60"}, "loewdin_charges_e": {"Sb23": 0.27, "mean of all atoms": 0.04}, "moments_muB": {"cell": 0.91}, "gap_eV": {"r²SCAN+rVV10": 0.05, "HSE06-D3(BJ)": 0.12}, "band_edges_from_the_vacuum_eV": {"HSE06-D3(BJ)": {"highest_filled": -4.39, "lowest_empty": -4.27}}, "dipole_e_Å": -0.58, "positions_Å": "Si7 8.53 3.64 24.65; Si11 8.52 7.89 24.65; Sb23 7.70 5.76 23.43; Si38 5.60 5.77 21.90; Si39 9.69 5.76 21.77"}, {"state": "Sb in the third atomic layer (between the dimer rows)", "formula": "Si₂₂₃SbH₃₂Br₁₆", "forms_relaxed_by_dft": 1, "bonded_neighbours_Å": {"Sb38": "Si22 2.57, Si23 2.57, Si54 2.59, Si58 2.59"}, "loewdin_charges_e": {"Sb38": 0.33, "mean of all atoms": 0.04}, "gap_eV": {"r²SCAN+rVV10": 0.0, "HSE06-D3(BJ)": 0.08}, "dipole_e_Å": -0.55, "positions_Å": "Si22 3.57 5.77 23.41; Si23 7.96 5.76 23.41; Sb38 5.77 5.77 22.09; Si54 5.77 3.68 20.55; Si58 5.76 7.85 20.55"}, {"state": "Sb in the third atomic layer (under a dimer row)", "formula": "Si₂₂₃SbH₃₂Br₁₆", "forms_relaxed_by_dft": 1, "bonded_neighbours_Å": {"Sb39": "Si55 2.55, Si59 2.55, Si24 2.57, Si23 2.57"}, "loewdin_charges_e": {"Sb39": 0.32, "mean of all atoms": 0.04}, "gap_eV": {"r²SCAN+rVV10": 0.0, "HSE06-D3(BJ)": 0.09}, "dipole_e_Å": -0.59, "positions_Å": "Si23 7.65 5.77 23.46; Si24 11.57 5.76 23.46; Sb39 9.61 5.77 21.80; Si55 9.61 3.67 20.35; Si59 9.61 7.86 20.35"}, {"state": "Sb in the fourth atomic layer (between the dimer rows)", "formula": "Si₂₂₃SbH₃₂Br₁₆", "forms_relaxed_by_dft": 1, "bonded_neighbours_Å": {"Sb58": "Si42 2.58, Si38 2.58, Si74 2.58, Si75 2.58"}, "loewdin_charges_e": {"Sb58": 0.32, "mean of all atoms": 0.04}, "gap_eV": {"r²SCAN+rVV10": 0.0, "HSE06-D3(BJ)": 0.08}, "dipole_e_Å": -0.61, "positions_Å": "Si38 5.77 5.60 22.20; Si42 5.76 9.77 22.20; Sb58 5.77 7.69 20.68; Si74 3.73 7.69 19.09; Si75 7.80 7.68 19.09"}, {"state": "Sb in the fourth atomic layer (under a dimer row)", "formula": "Si₂₂₃SbH₃₂Br₁₆", "forms_relaxed_by_dft": 1, "bonded_neighbours_Å": {"Sb59": "Si43 2.54, Si39 2.54, Si76 2.54, Si75 2.54"}, "loewdin_charges_e": {"Sb59": 0.34, "mean of all atoms": 0.04}, "gap_eV": {"r²SCAN+rVV10": 0.0, "HSE06-D3(BJ)": 0.08}, "dipole_e_Å": -0.64, "positions_Å": "Si39 9.61 5.60 21.93; Si43 9.61 9.77 21.93; Sb59 9.61 7.69 20.47; Si75 7.47 7.69 19.10; Si76 11.75 7.69 19.10"}, {"state": "Sb in the sixth atomic layer", "formula": "Si₂₂₃SbH₃₂Br₁₆", "forms_relaxed_by_dft": 1, "bonded_neighbours_Å": {"Sb87": "Si102 2.55, Si75 2.56, Si71 2.56, Si103 2.56"}, "loewdin_charges_e": {"Sb87": 0.34, "mean of all atoms": 0.04}, "gap_eV": {"r²SCAN+rVV10": 0.0, "HSE06-D3(BJ)": 0.07}, "dipole_e_Å": -0.76, "positions_Å": "Si71 7.65 3.68 19.34; Si75 7.64 7.85 19.34; Sb87 7.66 5.76 17.86; Si102 5.60 5.77 16.35; Si103 9.77 5.76 16.41"}, {"state": "Sb in the ninth atomic layer", "formula": "Si₂₂₃SbH₃₂Br₁₆", "forms_relaxed_by_dft": 1, "bonded_neighbours_Å": {"Sb139": "Si122 2.55, Si151 2.55, Si155 2.55, Si123 2.56"}, "loewdin_charges_e": {"Sb139": 0.34, "mean of all atoms": 0.04}, "gap_eV": {"r²SCAN+rVV10": 0.0, "HSE06-D3(BJ)": 0.08}, "dipole_e_Å": -1.0, "positions_Å": "Si122 5.60 7.69 15.24; Si123 9.78 7.68 15.28; Sb139 7.70 7.69 13.78; Si151 7.69 5.61 12.31; Si155 7.69 9.77 12.31"}, {"state": "Sb in the top atomic layer, without that site's Br", "formula": "Si₂₂₃SbH₃₂Br₁₅", "forms_relaxed_by_dft": 1, "bonded_neighbours_Å": {"Sb11": "Si27 2.61, Si23 2.61, Si12 2.67"}, "loewdin_charges_e": {"Sb11": 0.17, "mean of all atoms": 0.04}, "gap_eV": {"r²SCAN+rVV10": 1.31, "HSE06-D3(BJ)": 1.73}, "band_edges_from_the_vacuum_eV": {"r²SCAN+rVV10": {"highest_filled": -5.81, "lowest_empty": -4.5}, "HSE06-D3(BJ)": {"highest_filled": -6.1, "lowest_empty": -4.37}}, "dipole_e_Å": -0.85, "positions_Å": "Sb11 8.21 7.69 24.98; Si12 10.84 7.69 24.52; Si23 7.80 5.77 23.26; Si27 7.80 9.60 23.26"}, {"state": "Br₂ in the gas", "formula": "Br₂", "bonded_neighbours_Å": {"Br1": "Br2 2.29"}, "loewdin_charges_e": {"Br1": 0.03, "mean of all atoms": 0.03}, "homo_lumo_gap_eV": {"r²SCAN+rVV10": 2.65, "HSE06-D3(BJ)": 3.71}}]}, "run_times": ["a run of our DFT code that needed more memory, 9 runs (271 to 272 atoms): 441 to 2,151 s each on 16 vCPUs (AMD EPYC, Intel Xeon).", "r²SCAN+rVV10 relaxation in our DFT code, with the learned potential PET-MAD choosing the steps, 8 runs (272 atoms): 490 to 2,257 s each on 32 vCPUs (AMD EPYC, Intel Xeon).", "r²SCAN+rVV10 single point in our DFT code, with a search for lower electronic states, 9 runs (271 to 272 atoms): 417 to 2,883 s each on 16 vCPUs (AMD EPYC, Intel Xeon).", "r²SCAN+rVV10 relaxation in our DFT code, with the learned potential PET-MAD choosing the steps (271 atoms): 662 s on 16 vCPUs (Intel Xeon).", "r²SCAN+rVV10 relaxation of a molecule in our DFT code, with the learned potential PET-MAD choosing the steps (2 atoms): 43 s on 8 vCPUs (Intel Xeon).", "r²SCAN+rVV10 single point of a molecule in our DFT code, with a search for lower electronic states, 2 runs (2 atoms): 15 to 18 s each on 8 vCPUs (AMD EPYC).", "rev-vdW-DF2 single point in our DFT code, with a search for lower electronic states, 9 runs (271 to 272 atoms): 177 to 536 s each on 16 vCPUs (AMD EPYC, AMD EPYC 9755, Intel Xeon).", "RPBE single point in our DFT code, with a search for lower electronic states, 9 runs (271 to 272 atoms): 174 to 484 s each on 16 vCPUs (AMD EPYC, Intel Xeon).", "HSE06-D3(BJ) single point in our DFT code, with a search for lower electronic states, 8 runs (272 atoms): 842 to 1,768 s each on 32 vCPUs (AMD EPYC, Intel Xeon).", "r²SCAN+rVV10 single point in our DFT code, with a search for lower electronic states, 3 runs (272 atoms): 720 to 1,138 s each on 60 vCPUs (AMD EPYC).", "a run of our DFT code that needed more memory, 6 runs (271 to 272 atoms): 492 to 819 s each on 60 vCPUs (AMD EPYC).", "r²SCAN+rVV10 single point in our DFT code, with a search for lower electronic states, 6 runs (271 to 272 atoms): 628 to 874 s each on 32 vCPUs (AMD EPYC).", "HSE06-D3(BJ) single point in our DFT code, with a search for lower electronic states (271 atoms): 41 s on one H100.", "ωB97M-V single point in our DFT code, with a search for lower electronic states (271 atoms): 160 s on one H100.", "rev-vdW-DF2 single point of a molecule in our DFT code, with a search for lower electronic states (2 atoms): 70 s on 8 vCPUs (Intel Xeon).", "RPBE single point of a molecule in our DFT code, with a search for lower electronic states (2 atoms): 7 s on 8 vCPUs (AMD EPYC).", "HSE06-D3(BJ) single point of a molecule in our DFT code, with a search for lower electronic states (2 atoms): 77 s on 8 vCPUs (Intel Xeon).", "ωB97M-V single point of a molecule in our DFT code, with a search for lower electronic states (2 atoms): 26 s on 8 vCPUs (AMD EPYC)."]}